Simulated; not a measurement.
{"formula": "Ca6InO8", "space_group": "Fm-3m", "property": "surface energy and work function", "of": {"face": "(1 0 0)", "terminations": ["O, with Ca4O2 at 0.21 Å beneath it as cut", "Ca2InO4, with O at 2.17 Å beneath it as cut"]}, "method": {"name": "r²SCAN on a slab", "program": "dft", "known_error": "In our r²SCAN tests on four faces of Fe and Ni, work functions were 0.25 to 1.0 eV too low, and Fe's mean surface energy matched measurement; other magnets' are untested."}, "notes": ["The slab was started in the crystal's magnetic order, and no other was tried at the face.", "The surface stress is rough: in our test on one face of a metal, it went from 0.8 to 1.9 N/m with the mesh and the thickness.", "The cut breaks 13.2 Ca–O (2.38 to 2.39 Å) and 2.2 In–O (2.17 Å) bonds per nm², for the two new faces together.", "The slab's two sides differ, so its energy and stress are their means, and any pair of numbers is in the order of the terminations.", "The slab is bare and stoichiometric. A learned potential (PET-OMat) chose its cut and starting positions, from which r²SCAN relaxed it, with its middle held. A reconstruction may have been missed, and no other thickness was tried.", "The remaining notes are on the crystal's structure and ground state.", "r²SCAN can give a metal moments that are too large, or that the real one lacks, and can choose the wrong order."], "caution": "The crystal's structure or ground state is in some doubt; see the notes after the results.", "structure": {"cell": {"a": 9.539}, "sites": [["Ca", "24d", 0, 0.25, 0.25], ["In", "4a", 0, 0, 0], ["O", "8c", 0.25, 0.25, 0.25], ["O", "24e", 0.2278, 0, 0]], "relaxed_in": "r²SCAN", "starting_structure": "a calculated one from the Alexandria database", "slab": {"atoms": 45, "thickness_A": 14.3, "surface_cell": {"a": 6.75, "b": 6.75, "gamma": 90.0}}}, "values": {"mean_surface_energy_J_per_m2": 0.74, "work_function_eV": [4.49, 4.85], "mean_tensile_surface_stress_averaged_over_directions_N_per_m": 1.7, "outer_atoms_move_out_from_slab_middle_A": [{"O": 0.02}, {"Ca": 0.06, "In": -0.13, "O": -0.01}]}, "ground_state": {"method": "r²SCAN", "program": "dft", "energy_above_hull_meV_per_atom": 80, "magnetic_order": "ferromagnetic", "kind_of_order_is_decided_in_this_method": false}, "notes_on_the_results": {"notes": ["The remaining notes are on the crystal's structure and ground state.", "The magnetic order is undecided, since the lowest states are too close to rank with confidence.", "The ground state's Fermi level lies about 0.2 eV below a gap of about 3.8 eV, with 1 hole between them for every 15 atoms. The crystal's carriers and moments are those of holes in its anions' p bands. A functional without exact exchange spreads such holes too far, and so can a hybrid on the same symmetric structure. A real crystal would probably trap them, on single anions or in bonds between two, and not be a magnetic metal."]}, "run_times": {"this_property": ["The learned potential PET-OMat, first guess at the structure, which DFT may not use (15 atoms): 9 s on 4 vCPUs (AMD EPYC).", "The learned potential PET-OMat, screening and relaxations of candidate slabs, 3 runs (at most 96 atoms): from 53 s (1 face) to 2.8 min (7 faces) on 16 vCPUs (AMD EPYC), summing to 4.7 min.", "r²SCAN relaxation in a fixed cell, 4 runs (spin-polarised, cell with vacuum): from 56 s (30 atoms, 36 k-points, 5 steps) to 4.7 min (60 atoms, 24 k-points, 6 steps) on 16 vCPUs (AMD EPYC), summing to 9.6 min.", "r²SCAN single point, 2 runs (spin-polarised): 6.1 min (45 atoms, 81 k-points, cell with vacuum) and 7.0 min (15 atoms, 1,134 k-points) on 4 vCPUs (Intel Xeon).", "r²SCAN single point, 6 runs (spin-polarised): from 49 s (30 atoms, 81 k-points, cell with vacuum) to 5.0 min (60 atoms, 45 k-points, cell with vacuum) on 16 vCPUs (AMD EPYC), summing to 15 min.", "Together these used 8.7 vCPU-hours.", "These runs were for 4 cuts of its faces together."]}}